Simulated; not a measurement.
{"formula": "ZrNiAs2", "space_group": "P4/nmm", "property": "Bader charges", "method": {"name": "r²SCAN, with Bader's analysis of the density", "program": "our DFT code", "known_error": "In our tests on over 100 crystals, our DFT code's and VASP's mean charges of an element differed by 0.01 e in the median, and by about 0.3 e at most, in perchlorates, where our DFT code's match a calculation with all the electrons."}, "notes": ["Sites are numbered by element in the order of the structure's list, and are given only where an element's atoms differ by 0.05 e or more.", "A Bader charge is not an oxidation state: in a salt it's usually smaller, and in an alloy it also counts how the atoms share the space.", "Our own script averages the atoms' charges, and gives any maximum of the density on a bond between two like atoms of a non-metal or metalloid to those atoms.", "Electrons between the atoms, as in an electride, count as an atom's unless the density has a maximum there."], "values": {"mean_charges_e": {"Zr": 1.67, "Ni": -0.09, "As": -0.79}, "charges_of_unlike_sites_e": {"As1": -0.63, "As2": -0.94}, "mean_basin_volumes_Å3": {"Zr": 13.8, "Ni": 11.7, "As": 19.8}}, "structure": {"origin_choice": 2, "cell": {"a": 3.8, "c": 9.01}, "sites": [["Zr", "2c", 0.25, 0.25, 0.2621], ["Ni", "2a", 0.75, 0.25, 0], ["As", "2b", 0.75, 0.25, 0.5], ["As", "2c", 0.25, 0.25, 0.843]], "relaxed_in": "r²SCAN", "starting_structure": "a calculated one from the Alexandria database"}, "ground_state": {"method": "r²SCAN", "program": "our DFT code", "energy_above_hull_meV_per_atom": 27, "magnetic_order": "none"}, "run_times": {"this_property": ["Our DFT code, r²SCAN single point with Bader charges (8 atoms, 648 k-points): 26 s on 4 vCPUs (AMD EPYC)."]}}